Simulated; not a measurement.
{"formula": "Rb4U5O16Cl2", "space_group": "P2_1/c", "property": "refractive index and optical absorption", "method": {"name": "r²SCAN with spin–orbit coupling, by independent particles, with the shift that would give HSE06's gap without the coupling, and without excitons, local fields or phonons", "program": "dft", "known_error": "In our tests it missed 15 measured gaps of compounds of Tl, Pb or Bi by 0.4 eV on average, mostly too low, and eight refractive indices were 4% too high."}, "notes": ["Each transition is smeared by 0.1 eV, which limits how well an onset is placed.", "The onsets share the error of HSE06's gap.", "The remaining notes are on the crystal's structure and ground state.", "Where empty 5f levels set the gap, that in r²SCAN can be far narrower than a hybrid functional's, and we haven't tested it against measurement.", "With spin–orbit coupling a gap in r²SCAN is usually too narrow, so it needn't be nearer the real one than the gap without."], "caution": "Some of these results are doubtful; see the notes after them.", "structure": {"cell": {"a": 10.298, "b": 7.018, "c": 15.75, "beta": 115.87}, "sites": [["Rb", "4e", 0.11, 0.1296, 0.3], ["Rb", "4e", 0.4776, 0.7375, 0.9837], ["U", "2a", 0, 0, 0], ["U", "4e", 0.1949, 0.0298, 0.5963], ["U", "4e", 0.4324, 0.5144, 0.7217], ["O", "4e", 0.013, 0.7031, 0.0181], ["O", "4e", 0.1177, 0.0542, 0.6799], ["O", "4e", 0.169, 0.0434, 0.1118], ["O", "4e", 0.26, 0.0196, 0.5048], ["O", "4e", 0.359, 0.6739, 0.1854], ["O", "4e", 0.3757, 0.001, 0.3173], ["O", "4e", 0.3848, 0.2005, 0.6856], ["O", "4e", 0.488, 0.5242, 0.6267], ["Cl", "4e", 0.1658, 0.5323, 0.4063]], "relaxed_in": "r²SCAN", "starting_structure": "a measured one from the Crystallography Open Database"}, "values": {"refractive_index_at_long_wavelengths": 1.86, "electronic_permittivity": 3.48, "refractive_index_at_589_nm": 1.91, "refractive_index_at_589_nm_by_polarisation": {"at 22° from a": 1.9, "at 48° from c": 1.91, "along b": 1.92}, "birefringence_at_long_wavelengths": 0.017, "birefringence_at_589_nm": 0.022, "abbe_number": 24, "onset_of_direct_absorption_at_1_per_μm_eV": 3.63, "onset_above_band_gap_eV": 0.5, "onset_of_direct_absorption_at_10_per_μm_eV": 4.05, "direct_absorption_at_589_nm_per_μm": 0, "efficiency_of_an_ideal_solar_cell_0.5_μm_thick_by_direct_absorption_percent": 1.2}, "ground_state": {"method": "r²SCAN", "program": "dft", "energy_above_hull_meV_per_atom": 0, "magnetic_order": "none"}, "notes_on_the_results": {"notes": ["Every transition is moved up by 1.79 eV, which without the coupling would make the least direct gap 3.47 eV, as in HSE06. The coupling narrows r²SCAN's least direct gap by 0.30 eV, to 1.38 eV, which the shift makes 3.17 eV. It narrows r²SCAN's band gap by 0.32 eV, and the same change turns the 3.45 eV in HSE06 into 3.13 eV.", "Direct absorption that is under 1 per μm, but can still matter in a thick piece, begins at the least direct gap of 3.17 eV.", "Some polarisation reaches 1 per μm at 3.43 eV, and at 4.50 eV all of them do, a spread of 1.07 eV. The first polarisation lies along b and the last at 19° from c, 90° apart.", "Up to 10 eV, the mean ε₂, smoothed by 0.1 eV, has peaks of 1.9 at 5.7 eV and 2.7 at 8.9 eV.", "Sunlight (AM1.5G) offers 1.2 mA/cm² above the band gap of 3.13 eV, of which a film 500 nm thick on a mirror, with no reflection at its front, absorbs 0.5. With only the radiative loss of a perfect absorber with that gap, a film's efficiency would be 1.2%. That is as uncertain as the absorption near the edge.", "Without the coupling, by the same functional and shift, absorption would reach 1 per μm at 3.97 eV, which is 0.52 eV above its band gap of 3.45 eV; the spread between polarisations would be 0.86 eV; the index at 589 nm would be 1.91; the Abbe number would be 25.3; a film's efficiency would be 0.1%.", "With an empty 5f shell, the real absorption can begin far under HSE06's gap. UO₃'s begins about 1 eV under it (Wei et al., Chem. Sci. 16, 6744, 2025), and uranyl salts absorb from 2.5 eV (Skrodzki et al., Sci. Rep. 8, 11629, 2018), though our HSE06 gives UO₂F₂ a gap of 5.0 eV. The shift exceeds the unshifted direct gap with the coupling, so the strength of the absorption near the edge is uncertain. r²SCAN misplaces the f levels of uranium, so the transitions from or to them are unreliable.", "A uranyl group also absorbs light from about 2.5 eV (Skrodzki et al., 2018, Sci. Rep. 8, 11629), by an excitation within the group, which a band gap leaves out.", "HSE06's own gap with the coupling is 3.03 eV, where this spectrum takes 3.13.", "The remaining notes are on the crystal's structure and ground state.", "The ground state's band edges weren't searched for again with spin–orbit coupling, so its gap with that may be too wide."]}, "run_times": {"this_property": ["r²SCAN single point (54 atoms, 12 k-points): 11 s on 16 vCPUs (Intel Xeon).", "HSE06 single point with band energies (54 atoms, 9 k-points, bands at 7 k-points): 11 min on 32 vCPUs (Intel Xeon).", "r²SCAN+SOC single point with band energies (54 atoms, 12 k-points, with a search for the band edges over many further k-points): 1.9 min on 16 vCPUs (Intel Xeon).", "r²SCAN+SOC single point with independent-particle optics (54 atoms, 12 k-points, 96-point k-mesh for the optics, 638 empty bands): 2.7 h on 32 vCPUs (Intel Xeon).", "r²SCAN single point with independent-particle optics, 2 runs (54 atoms, 535 bands): 1.7 min (12 k-points, 96-point k-mesh for the optics) and 3.7 min (18 k-points, k·p interpolation between the k-points) on 16 vCPUs (Intel Xeon).", "Together these used 93 vCPU-hours."]}}